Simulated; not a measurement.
{"formula": "Sc3MnPt4", "space_group": "P4/mmm", "property": "orbital make-up of the electronic states", "method": {"name": "r²SCAN, with Löwdin's projections of the states", "program": "our DFT code", "known_error": "In our tests on 61 crystals, our DFT code and VASP agreed within 0.05 eV on a centre and 1 point on a share nine times in ten, but another choice of orbitals often changes a share by 10 to 60% of itself, and typically moves a centre by 0.1 eV, or by 0.3 for an early metal's d and 0.7 for a metal's p."}, "notes": ["Our DFT code projects the states on free atoms' orbitals, made orthogonal by Löwdin's method, and our own script averages over energy, so counts and shares are approximate.", "A shell's centre is the mean energy of the middle 80% of its filled states, over all its element's atoms, and its marks are the means around their 10% and 90% points. Its count includes its share of the bonds, so a formally empty shell has one too.", "Energies are from the Fermi level, and states are counted down to −12 eV, or −17 for Sc 3d. A shell may have gaps between its marks, so its centre is a mean and needn't be a level. Weight in a distant band can pull a mark far out, and the centre too.", "Densities of states are of both spins, and are converged to about 5%, except beside narrow peaks and in dips. Those at the Fermi level are averaged over about 0.1 eV, so beside a steep edge they take in its tail.", "The rest of the states lies in shells that aren't named, such as most elements' outer s, or in no orbital, as between the atoms. Most metals' empty p shells aren't projected on, so their neighbours' counts and shares take in part of that weight.", "The d shell of Sc is wide enough to take in part of the neighbours' states, so its weight in the filled states and at the Fermi level can be too high.", "These states are calculated without spin–orbit coupling, which would split Pt 5d.", "The remaining notes are on the crystal's structure and ground state.", "r²SCAN can give a metal moments that are too large, or that the real one lacks, and can choose the wrong order."], "caution": "The crystal's structure or ground state is in some doubt; see the notes after the results.", "structure": {"cell": {"a": 3.291, "c": 12.588}, "sites": [["Sc", "1a", 0, 0, 0], ["Sc", "2g", 0, 0, 0.2601], ["Mn", "1b", 0, 0, 0.5], ["Pt", "2h", 0.5, 0.5, 0.1296], ["Pt", "2h", 0.5, 0.5, 0.3842]], "relaxed_in": "r²SCAN", "starting_structure": "a calculated one from the Alexandria database"}, "values": {"filled_shells": {"Sc 3d": {"electrons_per_atom": 1.8, "centre_eV": -3.1, "lower_mark_eV": -5.3, "upper_mark_eV": -0.5}, "Mn 3d": {"electrons_per_atom": 5.4, "centre_eV": -3.56, "lower_mark_eV": -5.4, "upper_mark_eV": -1.8}, "Pt 5d": {"electrons_per_atom": 9.1, "centre_eV": -3.76, "lower_mark_eV": -5.2, "upper_mark_eV": -2.1}}, "states_at_the_fermi_level_per_eV_per_atom": 0.5, "mean_states_per_eV_per_atom_in_ranges_from_the_fermi_level": {"−1.5 to 0 eV": 0.4, "−0.3 to 0 eV": 0.47, "0 to 0.3 eV": 0.51, "0 to 1.5 eV": 0.88}, "shares_at_the_fermi_level_percent": {"Sc 3d": 36, "Pt 5d": 25, "Mn 3d": 5, "the rest": 34}, "states_at_the_fermi_level_per_eV_per_atom_of_its_element": {"Sc 3d": 0.47, "Mn 3d": 0.21, "Pt 5d": 0.25}}, "ground_state": {"method": "r²SCAN", "program": "our DFT code", "energy_above_hull_meV_per_atom": 30, "magnetic_order": "antiferromagnetic"}, "notes_on_the_results": {"notes": ["Within 1.5 eV of the Fermi level the density of states, per eV and atom and averaged over about 0.1 eV, is highest (1.57) at +1.45 eV. Within 1.5 eV of the Fermi level it is lowest (0.33) at −1.05 eV.", "The remaining notes are on the crystal's structure and ground state.", "In its magnetic order, a distortion strains the crystal by up to 1.0%, which is averaged out in the structure that is given."]}, "run_times": {"this_property": ["Our DFT code, r²SCAN single point with density of states (32 atoms, 396 k-points, 2,000-point k-mesh for the density of states, spin-polarised): 12 min on 16 vCPUs (AMD EPYC)."]}}